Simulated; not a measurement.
{"formula": "Sc4SbN2S", "space_group": "P-6m2", "property": "optical response and colour of a metal", "method": {"name": "r²SCAN", "program": "dft", "known_error": "In our tests on 21 metals, its reflectance near 633 nm missed the measured one by 4 percentage points in the median, but by 19 to 28 in copper, TiN and AuAl₂, and in an earlier test by 38 in VN."}, "notes": ["The spectrum is that of independent particles, without local fields or spin–orbit coupling. The free electrons' damping isn't calculated, but taken as 0.1 eV. The transitions between bands are smeared by 0.1 eV, and their lifetimes, which would smooth peaks and dips, are left out.", "A reflectance is a flat surface's at normal incidence, and the colour is that of its mirror reflection in daylight. They and ε are means over polarisations. The film is free-standing and has that mean ε, and the sunlight is AM1.5G. The sphere is far smaller than the wavelength, and a value for a range is a mean over photon energy. The dip is the lowest clear local minimum from 390 to 750 nm, and its place is only rough.", "The lowest plasmon is taken as the first energy at which ε₁ rises through zero with an ε₂ under 2, or under 5 if that zero is sharp. The strongest peak of energy loss can lie far higher. Over 8 eV ε₁ often grazes zero, so the plasmon can be many eV wide, and another zero could have counted. Its energy hasn't been tested against measurement."], "values": {"unscreened_plasma_energy_of_free_electrons_eV": 3.82, "least_unscreened_plasma_energy_over_polarisations_eV": 1.72, "polarisation_of_plasmon_and_onset": "across c", "lowest_plasmon_eV": 15.28, "interband_onset_eV": null, "reflectance_percent": {"450 nm": 33, "550 nm": 50, "633 nm": 56, "650 nm": 56}, "permittivity_at_633_nm": {"ε1": -1.4, "ε2": 8.0}, "dip_in_reflectance": {"wavelength_nm": 420, "reflectance_percent": 30}, "interband_ε2": {"0.5 eV": 19, "0.75 eV": 39, "1 eV": 47, "1.25 eV": 22, "1.5 eV": 13, "2 eV": 7.8, "3 eV": 7.2, "5 eV": 7.5}, "plasmonic_quality_−ε1/ε2_at_633_nm": 0.18, "colour_CIELAB": {"L*": 76, "a*": 0, "b*": 18, "C*": 18}, "sunlight_absorbed_by_an_opaque_piece_percent": 45, "daylight_through_a_10_nm_film_percent": 46, "width_of_hyperbolic_range_eV": 0.37, "absorption_of_a_small_sphere_in_water_um2_per_um3": {"400 to 700 nm": 26, "700 to 1350 nm": 4.9}, "mean_interband_ε2_from_800_to_2500_nm": 30}, "structure": {"cell": {"a": 3.354, "c": 12.82}, "sites": [["Sc", "2g", 0, 0, 0.3638], ["Sc", "2h", "1/3", "2/3", 0.1804], ["Sb", "1a", 0, 0, 0], ["N", "2i", "2/3", "1/3", 0.2709], ["S", "1d", "1/3", "2/3", 0.5]], "relaxed_in": "r²SCAN", "starting_structure": "a calculated one from the Open Quantum Materials Database"}, "ground_state": {"method": "r²SCAN", "program": "dft", "energy_above_hull_meV_per_atom": 142, "magnetic_order": "none"}, "notes_on_the_results": {"notes": ["The free electrons' plasma energy is 3.82 eV (4.5 across c and 1.7 along c). The plasmon is given for light polarised across c, where the crystal conducts best. That polarisation's ε₁ first rises through zero at 0.59 eV, but with an ε₂ of 37 that is too damped to count as a plasmon. The lowest zero that is sharp, or has little loss, is the plasmon at 15.28 eV.", "Up to 8 eV, the mean ε₂ of the transitions between bands has local peaks of 52 at 0.9 eV and 8.6 at 5.2 eV. For light polarised across c, the ε₂ of the transitions between bands is already over 1 at 0.3 eV, the lowest energy that is looked at, so no onset is given. A clear window, in which it stays under 1 just above the plasmon, is looked for only where the plasmon lies under 5 eV.", "At 633 nm, by axis, ε is −7.9 + 7.8i across c and 11 + 8.4i along c. Depending on the polarisation, it reflects 65% across c and 36% along c, a contrast of 29 points.", "Between 0.5 and 5 eV, a small sphere of it in water absorbs with its most prominent peak at 3.36 eV, where its cross-section for each volume is 40 μm² per μm³ and ε is −0.12 + 5.0i for the polarisation that absorbs most. The sphere's plasmon needs ε₁ near −3.5 and a small ε₂.", "From 1.59 eV to 1.96 eV the crystal is hyperbolic: ε₁ is negative for one polarisation and positive for another, and in both larger in size than ε₂. The loss matters least at 1.72 eV, where ε is −12 + 10i across c and 9.3 + 7.8i along c. Its lower end is set by the positive ε₁, and just beyond it ε is 8.1 + 8.2i along c. Its upper end is set by the negative ε₁, and just beyond it ε is −7.7 + 7.8i across c."]}, "run_times": {"this_property": ["r²SCAN single point with independent-particle optics (8 atoms, 676 k-points, 98 bands, k·p interpolation between the k-points): 94 s on 4 vCPUs (Intel Xeon)."]}}